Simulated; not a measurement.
{"step": "Ir(MeCp)(chd)* → Ir(cyclo[C(CH2)CHCHCHCH])(chd)* + H*", "covered_by": "O*, 12 in the cell, or 7.4 a nm²", "abbreviations": {"MeCp": "methylcyclopentadienyl, C6H7", "chd": "1,3-cyclohexadiene, C6H8"}, "face": "Ir(111)", "about": "Part of a network of reactions for the thermal atomic layer deposition of Ir on itself. The slab was cut from the crystal at rev-vdW-DF2's lattice (a = 3.859 Å), and is 11.1 Å thick, with its lowest 67% of atoms held. In rev-vdW-DF2's tests of this slab with Cl, CO and an adatom, a finer k-mesh than the energies' moved an energy of adsorption by up to 0.02 eV (1.0%), a wider cell (where the site was the same) by 0.05 eV (2.3%), and more held layers by 0.06 eV (2.9%), where the percentages are of those energies' mean size.", "method": "Plane-wave PAW DFT in our DFT code. rev-vdW-DF2 made the structures and vibrations, from starts that learned potentials proposed, and r²SCAN+rVV10, optB88-vdW and RPBE are single points on those structures. optB88-vdW is close kin to rev-vdW-DF2, so their agreement shows little. RPBE has no dispersion, so it binds large fragments too weakly, to the slab and to each other. A star marks what is adsorbed. Energies are electronic, with no zero-point energy unless they say so. PET-MAD ran with D3 dispersion. The slab is Ir150, with its lowest 100 atoms held, in a cell of 1.61 nm² by 32.5 Å, with a dipole correction. Its k-mesh is 2×2 shifted for structures and 3×3 shifted for energies, which are extrapolated from a Gaussian smearing of 0.2 eV. Each energy had a search for lower electronic states. rev-vdW-DF2's also tested for a magnet, and the other methods have spin only where it found one. In a bond or a structure the slab's atoms are marked (s) and the layer's (l), and z is from the slab's highest atom under the layer alone. Atoms count as bonded within 1.22 times the sum of their covalent radii plus 0.1 Å, and hollows of different stacking aren't told apart. Wavenumbers are with the slab held still, so by the reduced mass the stretch of a bond to one of its atoms is too low, by up to about half where that atom is much the lighter. The layer is held still too, so the stretch of a heavy atom's bond to one of its light atoms can be several times too low. The layer's copies are spectators, and whatever the equation names is added to them. Every structure has that same count, which stay whole on the slab but are arranged anew, and its energy is taken against the layer alone, as its own search arranged it, which needn't be the lowest way. What is added can squeeze the spectators into the rest of a small cell, which can cost more than on a wide face at this coverage. Only a metal atom that is added, bare or in a complex, may bond to spectators, and not if one of its ligands is their like. Any other bond to one counts as another species, and so as another step. Whether such a layer would form, or last at a process's temperature, isn't tested here. Each reactant and product is at its lowest found, in a cell of its own with the whole layer. But Ir(MeCp)(chd)* was sought by landing the free molecule, so a lower form may lie behind a barrier. A path may pass through such a form, and the values still count from the given one.", "the_layer_alone_in_rev-vdW-DF2": {"copies_by_their_bonds": {"O to 3 Ir": 12}}, "search": "The learned potential PET-MAD began 18 scans and 40 guesses with the bonds half made, tried tops in 112 further arrangements of the spectators, and refined the lowest. DFT tried 3 of its lowest paths, and a lower one may exist. Moves between sites, of the spectators too, are taken to be faster than the step.", "known_errors": ["Against 15 barriers of small molecules on Ru, Rh, Ir and NiAl, derived from measurements (three are those of functionals that match molecular beams, one of them RPBE), the mean absolute error was 0.41 eV (46% of the mean size) in rev-vdW-DF2, 0.50 (55%) in r²SCAN+rVV10, 0.35 (39%) in optB88-vdW and 0.16 (18%) in RPBE. On average rev-vdW-DF2 put the 7 from the gas 0.56 eV (77%) too low, the 5 splittings on the surface 0.29 eV (31%) too low and the 3 recombinations 0.28 eV (22%) too high. In rev-vdW-DF2, 29 differences between them of over 0.2 eV (0.87 on average) were 58% off, and 86% had the right sign. So rev-vdW-DF2 missed our pass mark (0.2 eV and 25%, with differences under 50% off and 85% right in sign). RPBE met it. Trends between faces are barely tested. No measured case had a halogen, a precursor or a large ligand, or was on Mo or a silicide.", "In all 26 whole reactions that were checked against tabulated enthalpies (of metal halides, carbonyls and RuO₄), all four methods put the way from the gaseous precursor to the film too far uphill, by a mean 1.6 to 1.9 eV a molecule (47% to 57% of the mean size). Their spread doesn't show this error, and how it's shared among the steps is unknown.", "That check is of clean faces. Among spectators only two values were checked, water's binding among O on Ru and CO's barrier to burning among O on Rh (with 0.44 of a layer, against the measured 0.5), and the mean absolute error was 0.18 eV (20% of the mean size) in rev-vdW-DF2, 0.33 (37%) in r²SCAN+rVV10, 0.18 (21%) in optB88-vdW and 0.27 (30%) in RPBE. These are too few for a pass.", "A lower arrangement may exist. A fragment that is no step's reactant has seldom had such a start.", "Of 161 random states and tops on covered faces, a search twice as long from another seed found one lower by over 0.1 eV for 29 (18%), by 1.12 eV at most, and only a higher one for 25. It found one for 1 of the 2 that had none.", "In 14 random cases with no spin in the narrower cells, VASP's r²SCAN+rVV10 gave the saddles' heights over their two ends within 0.008 eV of this program's on average (1.0% of their mean size), and 0.04 eV at worst."], "outcome": "The top is a saddle that was converged on DFT's forces, with a negative curvature along its mode. DFT relaxations from its two sides gave the structures before and after it. Those could stop at 0.05 eV/Å, so either may be a shelf and no true minimum.", "top_above_the_reactants_eV": {"covered": {"rev-vdW-DF2": 1.14, "r²SCAN+rVV10": 1.08, "optB88-vdW": 1.26, "RPBE": 1.17, "range": "0.18 eV, 15% of their mean size (0.18 eV without RPBE)"}, "clean": {"rev-vdW-DF2": 0.6, "r²SCAN+rVV10": 0.62, "optB88-vdW": 0.71, "RPBE": 0.58}}, "top_above_the_free_molecule_eV": {"covered": {"rev-vdW-DF2": 0.04, "r²SCAN+rVV10": -0.34, "optB88-vdW": 0.01, "RPBE": 1.75, "range": "2.09 eV, 391% of their mean size (0.38 eV without RPBE)", "signs": "differ"}, "clean": {"rev-vdW-DF2": -0.58, "r²SCAN+rVV10": -0.95, "optB88-vdW": -0.55, "RPBE": 1.11}}, "rise_of_the_top_from_the_clean_face_eV": {"rev-vdW-DF2": 0.62, "r²SCAN+rVV10": 0.6, "optB88-vdW": 0.56, "RPBE": 0.64, "range": "0.08 eV, 13% of their mean size (0.06 eV without RPBE)", "signs": "agree"}, "rates": {"about": "By transition-state theory, at kT/h over the highest in free energy of the top and the two sides, with no tunnelling, diffusion or count of equivalent paths. Where two fragments meet, a constant is per site, and is to be multiplied by both coverages. The adsorbate's atoms vibrate harmonically on a rigid slab, with imaginary modes and those under 50 cm⁻¹ raised to that, which understates the entropy of what is loosely bound. They leave out the layer's own vibrations and the entropy of its arrangements. The products apart have no energy here, so no rise to them is counted.", "°C": [200, 300, 400], "forward": {"rev-vdW-DF2_zero_point_change_to_the_top_eV": -0.1, "rev-vdW-DF2_prefactor_over_the_top_at_300_°C_per_s": "5.3e+12", "log10_rate_constant_per_s": {"rev-vdW-DF2": [1.6, 3.6, 5.0], "r²SCAN+rVV10": [2.2, 4.1, 5.4], "optB88-vdW": [0.3, 2.5, 4.1], "RPBE": [1.2, 3.3, 4.7], "range": [1.9, 1.6, 1.3], "range_without_RPBE": [1.9, 1.6, 1.3]}}, "from_the_gas": {"about": "Of an ideal gas that is trapped at every collision, and then either leaves or takes this step, on 15 sites a nm². It assumes a free way to where the path begins, which may be a ready hole in the layer, so the real chance may be orders of magnitude lower.", "collisions_per_site_and_s_at_10_Pa": [4300.0, 3900.0, 3600.0], "log10_chance_per_collision_if_the_way_in_is_free": {"rev-vdW-DF2": [-5.2, -5.2, -5.1], "r²SCAN+rVV10": [-1.2, -1.8, -2.2], "optB88-vdW": [-4.9, -4.9, -4.9], "RPBE": [-23.4, -20.2, -17.9], "range": [22.2, 18.4, 15.7], "range_without_RPBE": [4.0, 3.4, 2.9]}}}, "in_rev-vdW-DF2": {"apart": {"Ir(MeCp)(chd)*": "C to 1 Ir"}, "along_the_path": {"before": {"eV_against_the_top_on_the_structures_mesh": -0.51, "parting_C2–H3_Å": 1.14, "bonded": "no bond to the slab"}, "top": {"eV_against_the_top_on_the_structures_mesh": 0.0, "parting_C2–H3_Å": 1.5, "bonded": "C to 1 Ir; H to 1 Ir"}, "after": {"eV_against_the_top_on_the_structures_mesh": -0.45, "parting_C2–H3_Å": 2.29, "bonded": "C to 1 Ir (×2); H to 3 Ir"}}, "at_the_top": {"bonds_to_the_slab_Å": {"C2–Ir(s)": [2.32], "H3–Ir(s)": [1.68]}, "own_bonds_Å": {"Ir1–C6": 2.26, "C2–C6": 1.46, "Ir1–C7": 2.36, "C6–C7": 1.45, "Ir1–C9": 2.21, "C7–C9": 1.45, "Ir1–C11": 2.21, "C9–C11": 1.43, "Ir1–C13": 2.2, "C6–C13": 1.44, "C11–C13": 1.44, "Ir1–C15": 2.14, "Ir1–C17": 2.13, "C15–C17": 1.44, "Ir1–C19": 2.14, "C17–C19": 1.44, "C19–C21": 1.52, "C21–C24": 1.54, "Ir1–C27": 2.16, "C15–C27": 1.44, "C24–C27": 1.52}, "bader_charge_e": 0.42, "bader_charges_e": {"Ir1": 0.5, "C2": -0.11, "C6": -0.06, "C7": -0.13, "C9": -0.08, "C11": -0.08, "C13": -0.12, "C15": -0.1, "C17": -0.1, "C19": -0.07, "C21": 0.06, "C24": 0.06, "C27": -0.08}, "work_function_eV": {"the_layer_alone": 6.26, "with_it": 4.71}, "wavenumbers_cm-1": "835i 21 33 44 49 55 67 109 127 131 149 233 274 319 349 370 380 404 437 442 513 527 546 575 609 617 692 780 786 796 817 824 828 834 855 857 869 888 897 903 932 991 997 999 1008 1022 1023 1047 1049 1097 1104 1126 1167 1207 1220 1225 1240 1299 1314 1315 1344 1360 1382 1395 1399 1409 1436 1444 1449 1796 2906 2920 2958 2965 2984 3040 3044 3051 3082 3095 3108 3121 3154 3164", "to_the_nearest_spectators_Å": ["H5–O(l) 2.29", "H3–O(l) 2.41", "C9–O(l) 2.82"], "structure_Å": "Ir1 0.00 0.00 4.78; C2 -2.11 -0.49 2.28; H3 -2.61 0.48 1.26; H4 -2.94 -0.03 2.84; H5 -2.21 -1.58 2.36; C6 -0.80 0.03 2.67; C7 0.47 -0.67 2.56; H8 0.56 -1.75 2.47; C9 1.47 0.19 3.14; H10 2.53 -0.06 3.25; C11 0.89 1.47 3.40; H12 1.42 2.38 3.69; C13 -0.52 1.37 3.13; H14 -1.25 2.17 3.24; C15 -0.13 -1.48 6.32; H16 -0.16 -2.54 6.06; C17 -1.32 -0.67 6.31; H18 -2.30 -1.09 6.08; C19 -1.05 0.74 6.49; H20 -1.89 1.41 6.28; C21 -0.08 1.22 7.55; H22 0.17 2.27 7.35; H23 -0.58 1.19 8.53; C24 1.19 0.35 7.55; H25 2.08 0.96 7.34; H26 1.35 -0.12 8.53; C27 1.09 -0.74 6.49; H28 2.02 -1.29 6.29; Ir(s) -2.17 -0.49 -0.04; O(l) -2.11 -3.57 1.23; O(l) -4.96 1.00 1.26; O(l) 3.32 1.13 1.23"}}, "notes": ["In RPBE the reactant lies above the free molecule at this structure, so barriers and rates from that state mean little there."], "doubts": ["The barrier to getting through the layer from the gas has no estimate here, and may be what limits this step.", "Some of these results are doubtful; see the notes after them."], "notes_on_the_results": {"doubts": ["In rev-vdW-DF2 2 of 4 starts of Ir(MeCp)(chd)* didn't stay as they were. The lowest of those became IrH(cyclo[CCHCH2CH2CHCH])(MeCp)*, 0.31 eV below the given state, which may be short-lived."]}, "run_times": ["a search for a fragment's layers with the learned potential PET-MAD (179 atoms): 2,130 s on 16 vCPUs (AMD EPYC).", "anneals by molecular dynamics, and relaxations with a learned potential, and not DFT (162 atoms): 146 s on one shared H100.", "relaxations with a learned potential, and not DFT (162 atoms): 1 s on one shared H100.", "rev-vdW-DF2 relaxation of a slab in our DFT code, 4 runs (162 atoms): 179 to 242 s each on 16 vCPUs (AMD EPYC).", "a run of our DFT code that needed more memory, 3 runs (162 to 190 atoms): 199 to 1,099 s each on 16 vCPUs (AMD EPYC, Intel Xeon).", "rev-vdW-DF2 single point on a slab in our DFT code, with a search for lower electronic states, 3 runs (162 to 190 atoms): 723 to 952 s each on 32 vCPUs (AMD EPYC, Intel Xeon).", "a search for a fragment's poses with the learned potential PET-MAD (178 atoms): 1,003 s on 16 vCPUs (AMD EPYC).", "a search for a step's saddles with the learned potential PET-MAD, 2 runs (178 to 190 atoms): 1,035 to 3,835 s each on 16 vCPUs (AMD EPYC).", "a search for a fragment's poses among spectators with the learned potential PET-MAD (190 atoms): 1,055 s on 16 vCPUs (Intel Xeon).", "rev-vdW-DF2 search for a saddle and its ends in our DFT code, with the learned potential PET-MAD choosing the steps (190 atoms): 5,618 s on 16 vCPUs (Intel Xeon).", "r²SCAN+rVV10 single point on a slab in our DFT code, with a search for lower electronic states, 2 runs (162 to 190 atoms): 968 to 1,530 s each on 16 vCPUs (AMD EPYC, Intel Xeon).", "optB88-vdW single point on a slab in our DFT code, with a search for lower electronic states, 2 runs (162 to 190 atoms): 267 to 555 s each on 16 vCPUs (AMD EPYC, Intel Xeon).", "RPBE single point on a slab in our DFT code, with a search for lower electronic states, 2 runs (162 to 190 atoms): 201 to 233 s each on 16 vCPUs (AMD EPYC).", "rev-vdW-DF2 single point on a slab in our DFT code, with a search for lower electronic states (162 atoms): 91 s on 16 vCPUs (AMD EPYC).", "rev-vdW-DF2 force constants of an adsorbate by finite differences in our DFT code, 5 runs (190 atoms): 2,094 to 5,251 s each on 16 vCPUs (AMD EPYC, Intel Xeon)."]}